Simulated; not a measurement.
{"formula": "La3Cr2CmV2O12", "space_group": "Pmm2", "property": "Bader charges", "method": {"name": "r²SCAN+U (U = 1 eV on Cr and 1 eV on V), with Bader's analysis of the density", "program": "our DFT code", "known_error": "In our tests on over 100 crystals, our DFT code's and VASP's mean charges of an element differed by 0.01 e in the median, and by about 0.3 e at most, in perchlorates, where our DFT code's match a calculation with all the electrons."}, "notes": ["A Bader charge is not an oxidation state: in a salt it's usually smaller, and in an alloy it also counts how the atoms share the space.", "Our own script averages the atoms' charges, and gives any maximum of the density on a bond between two like atoms of a non-metal or metalloid to those atoms.", "The values leave out spin–orbit coupling.", "The remaining notes are on the crystal's structure and ground state.", "Nearly all the compounds of Cm from which the hull is built are copies of like elements' compounds, so a missing competing phase is likelier than usual.", "In our tests on oxides, the gap in r²SCAN with a U missed measured ones by 0.5 eV on average, and was about as often too wide as too narrow.", "r²SCAN+U can choose the wrong magnetic order, or give one to a crystal that really has none."], "caution": "The crystal's structure or ground state is in some doubt; see the notes after the results.", "structure": {"cell": {"a": 3.938, "b": 7.709, "c": 7.783}, "sites": [["La", "1a", 0, 0, 0], ["La", "1a", 0, 0, 0.4984], ["La", "1b", 0, 0.5, 0.5069], ["Cr", "2h", 0.5, 0.2508, 0.2517], ["Cm", "1b", 0, 0.5, 0.0236], ["V", "2h", 0.5, 0.2523, 0.7544], ["O", "1c", 0.5, 0, 0.2005], ["O", "1c", 0.5, 0, 0.8012], ["O", "1d", 0.5, 0.5, 0.3025], ["O", "1d", 0.5, 0.5, 0.6992], ["O", "2g", 0, 0.2549, 0.2483], ["O", "2g", 0, 0.2499, 0.7535], ["O", "2h", 0.5, 0.1998, 0.4991], ["O", "2h", 0.5, 0.3063, 0.0059]], "relaxed_in": "r²SCAN+U (U = 1 eV on Cr and 1 eV on V)", "starting_structure": "a guess, made by putting other elements into another crystal's structure, with its cell estimated from like compounds, by learned potentials and a fit to DFT's volumes"}, "values": {"mean_charges_e": {"La": 2.15, "Cr": 1.85, "Cm": 2.13, "V": 1.94, "O": -1.35}, "mean_basin_volumes_Å3": {"La": 17.4, "Cr": 7.2, "Cm": 16.7, "V": 7.3, "O": 11.5}}, "ground_state": {"method": "r²SCAN+U", "program": "our DFT code", "energy_above_hull_meV_per_atom": 44, "magnetic_order": "antiferromagnetic"}, "notes_on_the_results": {"notes": ["The remaining notes are on the crystal's structure and ground state.", "The crystal's relaxation moved far from the starting structure."]}, "run_times": {"this_property": ["Our DFT code, r²SCAN+U single point with Bader charges (40 atoms, 96 k-points, spin-polarised): 5.4 min on 16 vCPUs (Intel Xeon)."]}}